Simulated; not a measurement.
{"formula": "ZrAgZn11", "space_group": "C2/m", "property": "orbital make-up of the electronic states", "method": {"name": "r²SCAN, with Löwdin's projections of the states", "program": "our DFT code", "known_error": "In our tests on 61 crystals, our DFT code and VASP agreed within 0.05 eV on a centre and 1 point on a share nine times in ten, but another choice of orbitals often changes a share by 10 to 60% of itself, and typically moves a centre by 0.1 eV, or by 0.3 for an early metal's d and 0.7 for a metal's p."}, "notes": ["Our DFT code projects the states on free atoms' orbitals, made orthogonal by Löwdin's method, and our own script averages over energy, so counts and shares are approximate.", "A shell's centre is the mean energy of the middle 80% of its filled states, over all its element's atoms, and its marks are the means around their 10% and 90% points. Its count includes its share of the bonds, so a formally empty shell has one too.", "In our tests against measurement (in arXiv:1505.05245 and arXiv:2007.11150), r²SCAN put the d states of Zn and Cd 1.6 to 3.2 eV too high.", "Energies are from the Fermi level, and states are counted down to −12 eV, or −17 for Zr 4d and Zn 3d. A shell may have gaps between its marks, so its centre is a mean and needn't be a level. Weight in a distant band can pull a mark far out, and the centre too.", "Densities of states are of both spins, and are converged to about 5%, except beside narrow peaks and in dips. Those at the Fermi level are averaged over about 0.1 eV, so beside a steep edge they take in its tail."], "caution": "Some of these results are doubtful; see the notes after them.", "values": {"filled_shells": {"Zr 4d": {"electrons_per_atom": 3.8, "centre_eV": -1.79, "lower_mark_eV": -5.9, "upper_mark_eV": -0.4}, "Ag 4d": {"electrons_per_atom": 9.8, "centre_eV": -5.88, "lower_mark_eV": -7.7, "upper_mark_eV": -4.7}, "Zn 3d": {"electrons_per_atom": 10.0, "centre_eV": -7.83, "lower_mark_eV": -8.6, "upper_mark_eV": -7.2}}, "states_at_the_fermi_level_per_eV_per_atom": 0.2, "mean_states_per_eV_per_atom_in_ranges_from_the_fermi_level": {"−1.5 to 0 eV": 0.34, "−0.3 to 0 eV": 0.2, "0 to 0.3 eV": 0.24, "0 to 1.5 eV": 0.23}, "shares_at_the_fermi_level_percent": {"Zr 4d": 34, "Zn 3d": 2, "Ag 4d": 1, "the rest": 62}, "states_at_the_fermi_level_per_eV_per_atom_of_its_element": {"Zr 4d": 0.87, "Ag 4d": 0.028, "Zn 3d": 0.005}}, "structure": {"cell": {"a": 5.166, "b": 12.184, "c": 6.681, "beta": 112.57}, "sites": [["Zr", "2a", 0, 0, 0], ["Ag", "2c", 0, 0, 0.5], ["Zn", "2d", 0, 0.5, 0.5], ["Zn", "4e", 0.25, 0.25, 0], ["Zn", "8j", 0.0976, 0.3932, 0.2092], ["Zn", "8j", 0.1799, 0.1776, 0.3485]], "relaxed_in": "r²SCAN", "starting_structure": "a calculated one from the Alexandria database"}, "ground_state": {"method": "r²SCAN", "program": "our DFT code", "energy_above_hull_meV_per_atom": 21, "magnetic_order": "none"}, "notes_on_the_results": {"notes": ["Within 1.5 eV of the Fermi level the density of states, per eV and atom and averaged over about 0.1 eV, is highest (0.41) at −1.20 eV. Within 1.5 eV of the Fermi level it is lowest (0.15) at +1.05 eV.", "The rest of the states lies in shells that aren't named, such as most elements' outer s, or in no orbital, as between the atoms. At the Fermi level it is so large that the named shells are a poor description. Most metals' empty p shells aren't projected on, so their neighbours' counts and shares take in part of that weight."]}, "run_times": {"this_property": ["Our DFT code, r²SCAN single point with density of states (13 atoms, 384 k-points, 2,475-point k-mesh for the density of states): 62 s on 16 vCPUs (AMD EPYC)."]}}